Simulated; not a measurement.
{"formula": "Zr5Si3", "space_group": "P6_3/mcm", "property": "Bader charges", "method": {"name": "r²SCAN, with Bader's analysis of the density", "program": "our DFT code", "known_error": "In our tests on over 100 crystals, our DFT code's and VASP's mean charges of an element differed by 0.01 e in the median, and by about 0.3 e at most, in perchlorates, where our DFT code's match a calculation with all the electrons."}, "notes": ["Sites are numbered by element in the order of the structure's list, and are given only where an element's atoms differ by 0.05 e or more.", "A Bader charge is not an oxidation state: in a salt it's usually smaller, and in an alloy it also counts how the atoms share the space.", "Our own script averages the atoms' charges, and gives any maximum of the density on a bond between two like atoms of a non-metal or metalloid to those atoms.", "Electrons between the atoms, as in an electride, count as an atom's unless the density has a maximum there."], "values": {"mean_charges_e": {"Zr": 1.17, "Si": -1.95}, "charges_of_unlike_sites_e": {"Zr1": 1.12, "Zr2": 1.2}, "mean_basin_volumes_Å3": {"Zr": 16.4, "Si": 24.1}}, "structure": {"cell": {"a": 7.997, "c": 5.573}, "sites": [["Zr", "4d", "1/3", "2/3", 0], ["Zr", "6g", 0.2543, 0, 0.25], ["Si", "6g", 0.6112, 0, 0.25]], "relaxed_in": "r²SCAN", "starting_structure": "a measured one from the Crystallography Open Database"}, "ground_state": {"method": "r²SCAN", "program": "our DFT code", "energy_above_hull_meV_per_atom": 22, "magnetic_order": "none"}, "run_times": {"this_property": ["Our DFT code, r²SCAN single point with Bader charges (16 atoms, 441 k-points): 7 s on 16 vCPUs (AMD EPYC)."]}}